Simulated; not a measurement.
{"formula": "NbRh3", "space_group": "Pm-3m", "property": "the elastic constants, and the bulk, shear and Young's moduli", "method": {"name": "small strains, starting from the crystal as relaxed in r²SCAN", "program": "our DFT code", "run_in": "r²SCAN", "as_run": ["Our DFT code strained the relaxed crystal, in r²SCAN."], "in_general": "The cell is strained slightly along each independent direction, its atoms are relaxed, and the elastic constants are read from the stresses, in the ground state's own method and magnetic order. The moduli are Hill's means for a dense polycrystal at 0 K. They say how a perfect crystal gives at first, and nothing of when it yields or breaks. Our DFT code, VASP or ABINIT gives the forces and stresses, and our own scripts fit the constants to them. Outside our DFT code they also relax the atoms, and they correct VASP's stress for its cutoff."}, "notes": ["Our DFT code strained the relaxed crystal, in r²SCAN."], "values": {"bulk_modulus_in_GPa": 274, "shear_modulus_in_GPa": 159, "Young's_modulus_in_GPa": 399}, "structure": {"cell": {"a": 3.866}, "sites": [["Nb", "1a", 0, 0, 0], ["Rh", "3c", 0, 0.5, 0.5]], "relaxed_in": "r²SCAN", "starting_structure": "a measured one from the Crystallography Open Database"}, "notes_on_the_results": {"notes": ["Elastic constants in GPa (atoms relaxed under strains of about 2%): C₁₁ = 432, C₁₂ = 196, C₄₄ = 193.", "A polycrystal, by Hill's mean: bulk modulus 274 GPa, shear modulus 159 GPa, Young's modulus 399 GPa, Poisson's ratio 0.26."]}, "run_times": {"this_calculation": ["Our DFT code, r²SCAN relaxation in a fixed cell for the elastic constants, 2 runs (4 atoms, 19×19×19 k-mesh, 1 step): 13 s each on 16 vCPUs (AMD EPYC)."]}}